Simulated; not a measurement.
{"series": "N atoms through sheets with a six-atom hole (one ring)", "what_changes": "the sheet", "about": "These values are gathered from the members' own records, and the series may have further members that aren't given here. A pair of members is compared in the methods that have both. The methods disagree on it if two put it in opposite orders, each by more than any stated margin, and it's otherwise too close to tell if one is within that margin. Signs are counted likewise. A percentage is null where the mean size is within the margin. Agreement between methods doesn't show that they're right.", "quantities": [{"quantity": "the barrier for one neutral atom to pass through, from where it lands on the upper face (0 where it falls into the opening; a low one can hide a deep trap, as it leaves out the energy to get away), in eV", "methods_and_checks": ["Plane-wave PAW DFT in VASP 6.6.1, on a neutral, free-standing sheet. r²SCAN+rVV10 (in TaS₂ and NbS₂, rev-vdW-DF2) relaxed the minima and paths, which the learned potential PET-MAD-S 1.6 proposed, and the other functionals are single points at its structures. Energies are static, with no zero-point terms. This kind missed its only measured barrier: r²SCAN+rVV10 gives 4.2 eV for H through flat graphene, four times the 1.0 eV that one lab infers for it (Sun et al., arXiv:1912.09220), perhaps of another process. H's binding to graphene is within 3% of a value inferred from its lifetime on graphite, and Si's bond in graphene's vacancy within 4% of its imaged length. Six of seven observed sites or moments are right. The exception is H on h-BN, which is seen on B in a thin film, and here rests unbonded. Nothing is checked for the chalcogenides, or for a barrier at a defect. The search can miss a lower path or minimum. Two random cases that were searched again, harder and from another seed, gave the same within 1 meV, which is too few to say how often. The cell's size is still untested for atoms. The other functionals are at the main one's lattice constant, so part of their spread is strain. In graphene and h-BN, RPBE gains about 0.8 eV for each Å by which the sheet's bonds lengthen in all, which can be most of a low barrier, and rev-vdW-DF2 a third of that. "], "members": [{"member": "graphene", "note": "From above the atom relaxes as far as it does from below, so no barrier was found on the way in. What holds it back is the depth of its minimum. In r²SCAN+rVV10 the opening holds the atom 6.2 eV more tightly than the perfect sheet's face does, so getting away costs more than passing.", "r²SCAN+rVV10": 0.0}, {"member": "monolayer h-BN", "note": "From above the atom relaxes as far as it does from below, so no barrier was found on the way in. What holds it back is the depth of its minimum. In r²SCAN+rVV10 the opening holds the atom 4.4 eV more tightly than the perfect sheet's face does, so getting away costs more than passing. The guest is one of the sheet's own elements, so it can fill an empty site, or change places with one of the sheet's atoms. Only its own passage was searched, and such an exchange may be far easier, so no rate is given.", "r²SCAN+rVV10": 0.0}]}, {"quantity": "the atom's binding energy in the deepest minimum that was found at the opening with the sheet's atoms in their places, from the free atom (positive where it binds), in eV", "methods_and_checks": ["Plane-wave PAW DFT in VASP 6.6.1, on a neutral, free-standing sheet. r²SCAN+rVV10 (in TaS₂ and NbS₂, rev-vdW-DF2) relaxed the minima and paths, which the learned potential PET-MAD-S 1.6 proposed, and the other functionals are single points at its structures. Energies are static, with no zero-point terms. This kind missed its only measured barrier: r²SCAN+rVV10 gives 4.2 eV for H through flat graphene, four times the 1.0 eV that one lab infers for it (Sun et al., arXiv:1912.09220), perhaps of another process. H's binding to graphene is within 3% of a value inferred from its lifetime on graphite, and Si's bond in graphene's vacancy within 4% of its imaged length. Six of seven observed sites or moments are right. The exception is H on h-BN, which is seen on B in a thin film, and here rests unbonded. Nothing is checked for the chalcogenides, or for a barrier at a defect. The search can miss a lower path or minimum. Two random cases that were searched again, harder and from another seed, gave the same within 1 meV, which is too few to say how often. The cell's size is still untested for atoms. The other functionals are at the main one's lattice constant, so part of their spread is strain. In graphene and h-BN, RPBE gains about 0.8 eV for each Å by which the sheet's bonds lengthen in all, which can be most of a low barrier, and rev-vdW-DF2 a third of that. "], "members": [{"member": "graphene", "r²SCAN+rVV10": 6.7, "HSE06+D3(BJ)": 6.89, "rev-vdW-DF2": 7.55, "RPBE+D3(0)": 7.28}, {"member": "monolayer h-BN", "r²SCAN+rVV10": 4.63, "HSE06+D3(BJ)": 4.73, "rev-vdW-DF2": 5.12, "RPBE+D3(0)": 4.92}], "agreement": {"margin": 0.1, "all methods": {"on_each_member's_sign": {"agree": 2, "disagree": 0}, "on_each_pair's_order": {"agree": 1, "disagree": 0}}, "HSE06+D3(BJ) against r²SCAN+rVV10": {"on_each_member's_sign": {"agree": 2, "disagree": 0}, "on_each_pair's_order": {"agree": 1, "disagree": 0}, "mean_difference": 0.145, "mean_absolute_difference_as_percent_of_the_mean_size": 2.6, "mean_absolute_difference_in_changes_between_members_as_percent_of_their_mean_size": 4.3}, "rev-vdW-DF2 against r²SCAN+rVV10": {"on_each_member's_sign": {"agree": 2, "disagree": 0}, "on_each_pair's_order": {"agree": 1, "disagree": 0}, "mean_difference": 0.67, "mean_absolute_difference_as_percent_of_the_mean_size": 11.8, "mean_absolute_difference_in_changes_between_members_as_percent_of_their_mean_size": 17.4}, "RPBE+D3(0) against r²SCAN+rVV10": {"on_each_member's_sign": {"agree": 2, "disagree": 0}, "on_each_pair's_order": {"agree": 1, "disagree": 0}, "mean_difference": 0.435, "mean_absolute_difference_as_percent_of_the_mean_size": 7.7, "mean_absolute_difference_in_changes_between_members_as_percent_of_their_mean_size": 14.0}}}]}